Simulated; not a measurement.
{"formula": "Cs2NiRh2Se4", "space_group": "Fmmm", "property": "a calculation that gave no result", "of": {"calculation": "a fit to the energies of spin orders", "settings": {"transition": "Néel"}}, "method": {"name": "a fit to the energies of spin orders, for the crystal as relaxed in r²SCAN+rVV10", "program": "The DFT code for the ground state"}, "notes": ["The remaining notes are on the crystal's structure and ground state.", "Without a U, the gap in r²SCAN+rVV10 of a compound with moments on an open d shell can be several times too narrow.", "r²SCAN+rVV10 can choose the wrong magnetic order, or give one to a crystal that really has none."], "caution": "The crystal's structure or ground state is in some doubt; see the notes after the results.", "structure": {"cell": {"a": 6.275, "b": 10.574, "c": 14.701}, "sites": [["Cs", "8i", 0, 0, 0.3424], ["Ni", "4a", 0, 0, 0], ["Rh", "8e", 0.25, 0.25, 0], ["Se", "16m", 0, 0.1595, 0.1096]], "relaxed_in": "r²SCAN+rVV10", "starting_structure": "a calculated one from the Open Quantum Materials Database"}, "ground_state": {"method": "r²SCAN+rVV10", "program": "dft", "energy_above_hull_meV_per_atom": 17, "magnetic_order": "antiferromagnetic"}, "notes_on_the_results": {"notes": ["The calculation in r²SCAN+rVV10 gave no ordering temperature. The couplings were to be fitted to the energies of collinear orders. 14 runs were made, in cells of up to 18 atoms, of which 6 are left out, for moments that changed their sizes or directions. The k-meshes have 48 to 84 points. That leaves too few to fix the couplings, so there are no values. Spins that turn over or change size with their order don't follow a Heisenberg model.", "The remaining notes are on the crystal's structure and ground state.", "The ground state leaves out spin–orbit coupling, which is strong on Rh, and can change or remove the moments, and with them the order and any gap."]}, "run_times": {"this_calculation": ["r²SCAN+rVV10 single point, 15 runs (18 atoms, 48 k-points, spin-polarised): 8 to 79 s each on 16 vCPUs, summing to 6.9 min.", "r²SCAN+rVV10 single point, 3 runs (9 atoms, 84 k-points, spin-polarised): 39 to 47 s each on 4 vCPUs (Intel Xeon), summing to 2.1 min.", "Together these used 2.0 vCPU-hours."]}}